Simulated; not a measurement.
{"formula": "ScPd4Zn3", "space_group": "R-3m", "property": "orbital make-up of the electronic states", "method": {"name": "r²SCAN, with Löwdin's projections of the states", "program": "our DFT code", "known_error": "In our tests on 61 crystals, our DFT code and VASP agreed within 0.05 eV on a centre and 1 point on a share nine times in ten, but another choice of orbitals often changes a share by 10 to 60% of itself, and typically moves a centre by 0.1 eV, or by 0.3 for an early metal's d and 0.7 for a metal's p."}, "notes": ["Our DFT code projects the states on free atoms' orbitals, made orthogonal by Löwdin's method, and our own script averages over energy, so counts and shares are approximate.", "A shell's centre is the mean energy of the middle 80% of its filled states, over all its element's atoms, and its marks are the means around their 10% and 90% points. Its count includes its share of the bonds, so a formally empty shell has one too.", "In our tests against measurement (in arXiv:1505.05245 and arXiv:2007.11150), r²SCAN put the d states of Zn and Cd 1.6 to 3.2 eV too high.", "Energies are from the Fermi level, and states are counted down to −12 eV, or −17 for Sc 3d and Zn 3d. A shell may have gaps between its marks, so its centre is a mean and needn't be a level. Weight in a distant band can pull a mark far out, and the centre too.", "Densities of states are of both spins, and are converged to about 5%, except beside narrow peaks and in dips. Those at the Fermi level are averaged over about 0.1 eV, so beside a steep edge they take in its tail.", "The d shell of Sc is wide enough to take in part of the neighbours' states, so its weight in the filled states and at the Fermi level can be too high."], "caution": "Some of these results are doubtful; see the notes after them.", "values": {"filled_shells": {"Sc 3d": {"electrons_per_atom": 1.8, "centre_eV": -2.98, "lower_mark_eV": -5.8, "upper_mark_eV": -0.3}, "Pd 4d": {"electrons_per_atom": 9.5, "centre_eV": -3.43, "lower_mark_eV": -5.2, "upper_mark_eV": -2.1}, "Zn 3d": {"electrons_per_atom": 10.0, "centre_eV": -7.42, "lower_mark_eV": -7.7, "upper_mark_eV": -6.7}}, "states_at_the_fermi_level_per_eV_per_atom": 0.47, "mean_states_per_eV_per_atom_in_ranges_from_the_fermi_level": {"−1.5 to 0 eV": 0.29, "−0.3 to 0 eV": 0.56, "0 to 0.3 eV": 0.42, "0 to 1.5 eV": 0.4}, "shares_at_the_fermi_level_percent": {"Pd 4d": 27, "Sc 3d": 19, "Zn 3d": 1, "the rest": 53}, "states_at_the_fermi_level_per_eV_per_atom_of_its_element": {"Sc 3d": 0.72, "Pd 4d": 0.25, "Zn 3d": 0.007}}, "structure": {"cell": {"a": 4.385, "c": 21.346}, "sites": [["Sc", "3a", 0, 0, 0], ["Pd", "6c", 0, 0, 0.1275], ["Pd", "6c", 0, 0, 0.3799], ["Zn", "3b", 0, 0, 0.5], ["Zn", "6c", 0, 0, 0.2509]], "relaxed_in": "r²SCAN", "starting_structure": "a calculated one from the Alexandria database"}, "ground_state": {"method": "r²SCAN", "program": "our DFT code", "energy_above_hull_meV_per_atom": 18, "magnetic_order": "none"}, "notes_on_the_results": {"notes": ["Within 1.5 eV of the Fermi level the density of states, per eV and atom and averaged over about 0.1 eV, is highest (0.61) at −0.25 eV. It stays above half of that from −0.42 to +0.58 eV. Within 1.5 eV of the Fermi level it is lowest (0.17) at −0.60 eV.", "The rest of the states lies in shells that aren't named, such as most elements' outer s, or in no orbital, as between the atoms. At the Fermi level it is so large that the named shells are a poor description. Most metals' empty p shells aren't projected on, so their neighbours' counts and shares take in part of that weight."]}, "run_times": {"this_property": ["Our DFT code, r²SCAN single point with density of states (8 atoms, 10×10×10 k-mesh, 18×18×18 k-mesh for the density of states): 26 s on 16 vCPUs (AMD EPYC)."]}}